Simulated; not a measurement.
{"material": "amorphous As₇S₇₃Te₂₀", "family": "infrared chalcogenide glasses", "design": {"base": "S", "second": "As", "second_percent": 7, "third": "Te", "third_percent": 20, "fourth": null, "fourth_percent": 0}, "nominal_atomic_percent": {"As": 7.0, "S": 73.0, "Te": 20.0}, "method": "One cell of this glass. A learned potential (a NEP) made a melt of about 100 atoms at 1400 K. The DFT code then cooled it on r²SCAN+rVV10's own forces, from 1200 to 300 K at 14 K/ps under 0.3 GPa, at Γ, with large-core PAW datasets, a cutoff of 300 eV, a smearing of 0.15 eV, steps of 7 fs and a loose convergence of the electrons. It then relaxed the atoms and the volume at 0 K, with its usual datasets. One cell's values scatter about the glass's. The load was chosen to bring six trial glasses near their measured densities when a learned potential cooled them. So fast a quench leaves more disorder than a real glass has, and the composition may really crystallise or unmix. The DFT code calculated the cells in r²SCAN+rVV10 at Γ, without spin. A cell counts as relaxed if no force is over 0.15 eV/Å. A learned potential proposes how the ions follow a strain or a field, and directions in which it slides are pinned. That can leave one cell's modulus a fifth too high. The moduli are Voigt's averages, an upper bound. Neighbours are counted within 0.4 Å of the sum of their covalent radii but not across four-membered rings, and their means are over the atoms. The mean bond length averages each kind of bond's median. The formation energy is from the elements' crystals, in the same build and at the same cutoff but on their own k-meshes, with no correction. The electrons' responses are plain r²SCAN's. ε∞ and the Born charges are by perturbation theory, on a shifted 2×2×2 mesh. The spectrum is the DFT code's, of independent electrons on a 2×2×2 mesh, with the empty bands raised by HSE06's shift. Tauc's line is fitted where α is 100,000 to 400,000 per cm. The index is at 1550 nm, from that spectrum alone. The index leaves out the defects' absorption, below the Tauc gap or under 0.25 eV in r²SCAN. From that cut up to the foot of the range of Tauc's fit, or to 0.2 eV above the cut if that is higher, ε₂ is capped by a curve of Tauc's form, (1 − cut/E)², which is scaled to meet the spectrum there, so that ε₂ falls to zero with no step. That shape is a choice. The cut, and the share of ε₂ that the cap keeps, are the whole glass's. A nearly gapless cell's index can be a fifth from the others'. In plain r²SCAN this cell's gap is 1.25 eV at Γ, but 1.19 eV on the spectrum's mesh, so a gap at Γ overstates its band gap.", "check_against_measurements": "None of these values has been checked against measurements.", "atoms_in_the_cell": {"As": 8, "S": 74, "Te": 20}, "density_g_per_cm3": 3.124, "youngs_modulus_gpa": null, "mean_coordination": 2.098, "mean_bond_length_angstrom": 2.264, "formation_energy_ev_per_atom": 0.06, "static_dielectric_constant": 8.973, "refractive_index": 2.492, "tauc_gap_ev": 1.588, "bulk_modulus_gpa": null, "shear_modulus_gpa": null, "electronic_dielectric_constant": 6.447, "hse06_gap_between_levels_at_gamma_ev": 1.711, "failures": [], "structure_relaxed_by_dft": {"cubic_cell_side_angstrom": 14.32, "positions_angstrom": {"As": [[7.69, 7.752, 6.169], [3.117, 14.072, 9.119], [9.198, 4.717, 7.296], [12.389, 12.952, 10.16], [8.967, 10.364, 4.147], [4.686, 2.869, 2.834], [3.501, 5.082, 2.795], [14.27, 1.344, 13.892]], "S": [[13.15, 4.975, 6.381], [1.134, 1.339, 10.212], [4.875, 8.987, 13.9], [1.322, 8.566, 6.982], [7.913, 9.854, 2.225], [7.084, 11.052, 5.27], [12.897, 6.498, 2.711], [2.82, 11.02, 11.111], [14.141, 0.341, 2.988], [3.323, 3.984, 11.77], [1.527, 3.694, 5.043], [0.985, 4.473, 0.689], [10.251, 9.807, 11.044], [1.754, 7.492, 5.29], [11.704, 4.393, 5.042], [12.529, 9.242, 13.373], [5.879, 13.191, 1.503], [5.1, 5.476, 9.353], [2.767, 14.142, 12.761], [5.323, 7.097, 8.105], [10.407, 3.171, 6.085], [6.691, 3.698, 2.047], [8.05, 12.377, 6.533], [6.888, 4.701, 10.01], [4.974, 2.7, 5.112], [13.3, 8.338, 3.595], [9.069, 11.9, 13.59], [7.046, 0.144, 10.279], [3.802, 1.138, 13.92], [14.073, 13.093, 11.737], [7.635, 10.546, 13.144], [8.665, 7.692, 8.274], [12.521, 2.328, 0.689], [13.493, 12.001, 5.232], [13.28, 13.61, 13.565], [4.947, 13.037, 7.826], [10.7, 0.223, 7.992], [0.151, 3.382, 6.537], [4.127, 8.473, 2.69], [5.216, 7.424, 12.572], [1.001, 8.565, 3.685], [14.115, 6.403, 9.51], [2.595, 11.793, 4.313], [6.349, 5.902, 13.351], [3.291, 8.514, 0.806], [11.312, 12.377, 2.266], [11.269, 0.033, 6.035], [2.98, 4.925, 0.569], [1.118, 0.827, 1.53], [1.438, 7.61, 12.174], [1.627, 7.035, 10.212], [9.466, 8.24, 4.909], [8.357, 6.276, 13.123], [4.304, 1.723, 8.893], [9.287, 1.098, 2.768], [7.661, 5.481, 5.815], [10.861, 1.389, 14.203], [6.28, 14.266, 3.216], [11.329, 8.289, 12.042], [3.014, 11.813, 2.325], [12.334, 0.713, 9.171], [5.062, 11.408, 2.122], [8.225, 13.965, 3.774], [8.83, 14.119, 11.146], [13.922, 11.952, 8.836], [13.834, 4.404, 9.958], [8.262, 9.553, 11.331], [13.029, 4.381, 11.857], [8.412, 13.799, 13.163], [11.058, 4.922, 11.604], [11.571, 12.3, 5.678], [11.705, 9.543, 7.368], [9.933, 3.207, 11.566], [9.558, 2.82, 13.57]], "Te": [[10.004, 9.074, 1.244], [8.432, 3.177, 3.662], [3.638, 4.482, 6.004], [1.551, 0.105, 7.001], [0.534, 9.916, 12.19], [5.076, 2.567, 12.453], [8.323, 11.183, 8.59], [13.514, 12.244, 2.665], [3.869, 11.918, 13.044], [7.666, 2.966, 8.481], [13.892, 6.459, 0.506], [6.001, 12.173, 9.826], [5.641, 6.562, 2.652], [13.184, 9.737, 9.392], [3.15, 10.135, 7.375], [3.373, 14.039, 5.062], [4.433, 9.035, 9.533], [9.423, 6.436, 0.987], [2.459, 3.123, 9.572], [10.983, 7.311, 7.846]]}}, "notes_on_the_results": {"why_null": "Values of youngs_modulus_gpa, bulk_modulus_gpa and shear_modulus_gpa that aren't known to be sound are left out."}, "run_times": ["melt and quench on a learned NEP in LAMMPS, and an anneal on PET-MAD-S 1.6, of which only 4 hot melts are used here, 6 runs (98 to 102 atoms): 1,192 to 1,257 s each on 4 vCPUs (AMD EPYC).", "r²SCAN+rVV10 dynamics in the DFT code, for one of a quench's four stages, 16 runs (98 to 102 atoms): 304 to 578 s each on one H100.", "r²SCAN+rVV10 relaxation, 4 runs (98 to 102 atoms): 137 to 242 s each on 8 vCPUs (AMD EPYC).", "r²SCAN optical spectrum and HSE06 levels in the DFT code, 4 runs (98 to 102 atoms): 72 to 332 s each on 16 vCPUs (AMD EPYC, Intel Xeon).", "r²SCAN+rVV10 elastic constants in the DFT code, with the ions' moves proposed by the learned potential PET-MAD-S 1.6, 3 runs (98 to 102 atoms): 181 to 784 s each on 16 vCPUs (AMD EPYC, Intel Xeon).", "r²SCAN response to a field in the DFT code, 4 runs (98 to 102 atoms): 15 to 18 s each on one H100.", "r²SCAN+rVV10 force constants in the DFT code, along moves proposed by the learned potential PET-MAD-S 1.6, 4 runs (98 to 102 atoms): 103 to 215 s each on 16 vCPUs (AMD EPYC, Intel Xeon).", "elastic constants in the DFT code, with no result: 212 s on 16 vCPUs (AMD EPYC)."]}